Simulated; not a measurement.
{"material": "amorphous SiO₂/largely crystalline HfO₂ with an oxide layer of 75% Tc and 25% Ba", "family": "dipole layers between amorphous silica and largely crystalline hafnia", "design": {"dopant": "Tc", "codopant": "Ba", "share": 25}, "added_cations_1e14_per_cm2": {"Ba": 1.81, "Tc": 5.44}, "method": "Learned potentials made this structure. NEP89 quenched the two films, and PET-MAD relaxed them, and then, with every mass set to 25 u, melted the middle of the stack at 5000 K, held it at 3200 K for 4.5 ps, cooled it to 1400 K in 9 ps and then to 100 K, and relaxed it. r²SCAN at 500 eV (PAW, Γ point, dipole correction) then relaxed it for up to 12 steps, towards 0.12 eV/Å. Atoms tagged 0 stayed where the potentials put them, and those tagged 2 moved as one body. The undoped stacks' and crystalline oxides' values were calculated beforehand in the DFT code, with the same PAW files. A threshold shift is the vacuum step of a blank, which is the same stack with a layer of HfO₂, less this stack's. In trials with Tc alone, no chain of bonds joined the silica to the hafnia in 8 of 11 cells. The shift of such a cell is that of two separate faces with the oxide between them, and not of a bonded gate stack.", "check_against_measurements": "This method missed its check: for six elements, differences between mean shifts were 0.32 V off, where 0.25 was allowed and predicting no change gives 0.44. That supports a large change's direction, and not its size. The other quantities are unchecked. No measured shift was compared for Ba. No measured shift was compared for Tc.", "limits": "There is no silicon channel, gate metal or fixed charge, and the layer was put at the interface by hand. The potentials have no explicit long-range electrostatics. PET-MAD's energies favour large dipoles more than r²SCAN's do, so it probably exaggerates differences between layers. The slab's free faces can set its gap. The melt's height is fixed by an assumed volume for each oxide, which the added thickness mostly repeats.", "note": "This is one small glass. Its step scatters from glass to glass by 0.6 to 1.2 V, depending on the layer, so only the mean of many is a prediction. A state's shares are as the DFT code divides it among the atoms, and another division would give other shares.", "zero_of_the_shifts": "The blank only adds HfO₂ to HfO₂, which should shift nothing, yet its vacuum step lies 0.26 ± 0.05 V from that of the stack with no layer, for an unknown cause. So the zero of these shifts is unsure by about that much, and those from the blank were mostly more negative than the measured ones.", "r2SCAN": {"vacuum_step_hafnia_less_silica_eV": -1.793, "slab_gap_eV": 1.679, "highest_filled_state_shares": {"Si": 0.0, "O": 0.96, "Hf": 0.04, "Tc": 0.0, "Ba": 0.0}, "lowest_empty_state_shares": {"Si": 0.0, "O": 0.46, "Hf": 0.01, "Tc": 0.51, "Ba": 0.01}, "threshold_shift_V": 0.249, "largest_force_left_eV_per_angstrom": 0.353, "dopants": {"Ba": {"effective_coordination_number": 6.99, "oxygen_bond_angstrom": 2.779, "share_of_its_oxygens_on_Si": 0.0, "share_of_its_oxygens_on_Hf": 0.38}, "Tc": {"effective_coordination_number": 4.02, "oxygen_bond_angstrom": 1.728, "share_of_its_oxygens_on_Si": 0.0, "share_of_its_oxygens_on_Hf": 0.38}}, "Si_O_Si_bridges": 48, "oxygens_on_one_Si": 0, "O_O_bonds": 0}, "structure_from_the_learned_potentials": {"cell_angstrom": [10.5, 10.5, 32.0], "elements": "Si O Si Si Si O O O O Si O O Si O O O O O Si O O Si O O Si Si O Si O Si O O O O Si O O Si O Si O O O Si Si O Si Si Si O Si O O O Si O O O O O O O O Si O O O O O Si O O Hf O Hf O O O O O O Hf O O O Hf Hf O Hf O O Hf Hf Hf O O Hf O Hf O O Hf Hf Hf O Hf O O O Hf O O Hf Hf Hf O O O O O O Hf O O Hf O O O O O O O O O O Hf O O Hf Hf O O O O O O O O Tc Ba Tc O O O O Tc O O O O O O Ba Tc O Tc Tc O O O O O O O O", "tags": "0000100111000100000111001101100111011011100001101100001110011011110010002212121222122121222221112111211221222211221221211221112222211111121111111111111111111111111111111111111", "positions_angstrom": [[8.664, 9.329, 6.393], [10.185, 8.838, 6.332], [7.684, 6.596, 6.246], [7.259, 2.282, 8.672], [7.862, 8.849, 11.788], [2.057, 10.131, 6.314], [5.978, 1.662, 7.879], [2.685, 5.502, 11.401], [4.438, 7.37, 12.076], [2.799, 2.383, 9.232], [9.453, 3.037, 5.4], [3.985, 9.291, 7.79], [4.941, 5.082, 6.42], [10.104, 10.408, 9.569], [10.035, 4.465, 7.649], [1.264, 8.725, 8.378], [8.048, 9.364, 7.913], [1.68, 3.224, 8.446], [7.469, 8.053, 8.713], [3.622, 9.748, 12.708], [3.575, 7.297, 9.621], [2.041, 9.915, 12.349], [6.226, 5.941, 5.903], [8.746, 0.332, 5.783], [5.274, 4.352, 9.33], [3.943, 6.368, 10.918], [8.416, 2.32, 7.557], [9.152, 0.768, 10.578], [4.174, 3.181, 9.453], [5.539, 1.998, 6.333], [4.389, 0.881, 6.062], [0.363, 6.169, 12.467], [0.077, 7.99, 10.606], [7.853, 1.406, 9.874], [3.386, 0.126, 7.104], [2.227, 2.043, 10.683], [0.504, 4.911, 10.109], [2.026, 5.938, 6.267], [8.573, 10.298, 11.723], [4.829, 8.941, 11.956], [6.763, 3.715, 9.245], [6.88, 1.986, 5.41], [7.811, 8.13, 5.645], [4.512, 8.522, 9.091], [0.859, 4.606, 8.563], [10.088, 1.899, 11.246], [1.091, 2.116, 11.82], [1.22, 8.806, 6.757], [1.15, 5.051, 11.603], [5.162, 5.354, 10.583], [9.922, 4.499, 6.02], [8.8, 5.603, 5.624], [1.813, 5.718, 7.868], [5.887, 7.891, 8.572], [10.477, 7.719, 12.215], [1.098, 3.632, 12.403], [6.383, 9.044, 12.452], [4.932, 5.23, 8.023], [3.539, 5.602, 5.801], [1.912, 9.8, 10.721], [1.489, 0.886, 12.824], [0.9, 5.006, 5.503], [4.823, 9.444, 10.396], [0.712, 9.235, 9.787], [7.775, 8.188, 10.293], [8.917, 7.941, 12.648], [4.967, 3.49, 6.109], [1.839, 7.519, 6.014], [1.046, 8.743, 12.935], [8.409, 1.913, 5.986], [7.998, 6.759, 7.861], [3.024, 1.074, 8.347], [6.122, 5.282, 25.075], [7.234, 3.532, 24.784], [4.495, 10.342, 22.485], [9.955, 0.03, 24.587], [4.419, 0.74, 14.951], [7.565, 1.783, 26.598], [0.674, 3.575, 21.063], [4.756, 1.78, 26.55], [9.954, 3.525, 24.582], [3.458, 0.03, 26.173], [5.545, 6.596, 20.82], [1.986, 0.029, 24.781], [7.236, 0.034, 24.785], [1.864, 8.736, 21.189], [0.871, 1.779, 25.063], [5.897, 5.301, 22.949], [0.872, 8.78, 25.066], [2.314, 8.781, 26.596], [2.313, 1.782, 26.589], [8.71, 3.53, 26.171], [0.872, 5.278, 25.064], [9.715, 3.468, 22.44], [0.646, 6.996, 21.05], [5.865, 1.884, 22.917], [6.123, 8.784, 25.073], [4.264, 3.488, 15.031], [9.734, 7.014, 22.474], [8.6, 5.287, 22.704], [4.706, 0.032, 24.59], [4.487, 7.074, 22.551], [1.864, 5.277, 21.366], [8.71, 0.032, 26.173], [7.567, 5.281, 26.6], [2.022, 1.947, 20.804], [10.008, 1.781, 26.543], [4.757, 5.281, 26.549], [1.984, 7.03, 24.782], [6.12, 1.783, 25.074], [8.307, 3.594, 20.829], [0.595, 5.289, 22.958], [3.459, 7.029, 26.174], [3.456, 3.53, 26.173], [9.915, 0.147, 22.419], [9.953, 7.029, 24.582], [4.756, 8.779, 26.546], [3.465, 1.626, 19.373], [2.313, 5.28, 26.595], [0.593, 1.814, 22.928], [1.962, 3.555, 16.882], [8.712, 7.03, 26.174], [7.566, 8.786, 26.6], [0.373, 10.379, 17.092], [4.433, 3.488, 22.464], [3.166, 10.308, 17.532], [4.705, 7.03, 24.59], [10.008, 5.278, 26.539], [4.705, 3.53, 24.591], [1.985, 3.532, 24.778], [10.008, 8.775, 26.542], [8.588, 1.705, 22.474], [0.564, 8.798, 22.919], [5.752, 8.707, 22.948], [5.798, 3.614, 20.969], [4.807, 0.177, 19.208], [3.121, 3.744, 20.859], [7.234, 7.033, 24.79], [6.995, 1.889, 21.09], [7.133, 5.215, 21.312], [3.35, 1.64, 22.336], [8.751, 8.855, 22.095], [5.81, 10.052, 17.409], [6.786, 7.454, 16.786], [9.181, 8.624, 18.874], [6.347, 1.612, 19.072], [6.546, 2.242, 15.927], [1.856, 8.202, 16.268], [8.176, 8.785, 20.213], [8.289, 0.896, 17.373], [1.715, 9.376, 17.458], [7.462, 9.653, 15.279], [9.658, 3.142, 16.862], [5.773, 0.237, 21.021], [5.894, 2.202, 13.096], [6.18, 8.872, 16.106], [3.187, 8.68, 22.768], [3.176, 6.958, 20.789], [4.344, 8.024, 18.397], [0.358, 4.894, 18.688], [6.583, 8.791, 19.649], [0.909, 0.088, 21.003], [4.616, 3.41, 17.815], [0.547, 3.449, 17.824], [3.544, 9.795, 20.599], [4.441, 6.567, 19.238], [5.299, 2.16, 14.681], [8.478, 0.099, 20.493], [1.515, 8.621, 19.018], [0.736, 2.117, 18.94], [4.897, 8.476, 15.096], [3.165, 5.546, 18.699], [5.768, 5.634, 18.617], [8.259, 6.951, 20.802], [3.312, 5.319, 22.79]]}, "structure_after_r2SCAN": {"cell_angstrom": [10.5, 10.5, 32.0], "elements": "Si O Si Si Si O O O O Si O O Si O O O O O Si O O Si O O Si Si O Si O Si O O O O Si O O Si O Si O O O Si Si O Si Si Si O Si O O O Si O O O O O O O O Si O O O O O Si O O Hf O Hf O O O O O O Hf O O O Hf Hf O Hf O O Hf Hf Hf O O Hf O Hf O O Hf Hf Hf O Hf O O O Hf O O Hf Hf Hf O O O O O O Hf O O Hf O O O O O O O O O O Hf O O Hf Hf O O O O O O O O Tc Ba Tc O O O O Tc O O O O O O Ba Tc O Tc Tc O O O O O O O O", "tags": "0000100111000100000111001101100111011011100001101100001110011011110010002212121222122121222221112111211221222211221221211221112222211111121111111111111111111111111111111111111", "positions_angstrom": [[8.664, 9.329, 6.393], [10.185, 8.838, 6.332], [7.684, 6.596, 6.246], [7.259, 2.282, 8.672], [7.875, 8.846, 11.775], [2.057, 10.131, 6.314], [5.978, 1.662, 7.879], [2.686, 5.5, 11.401], [4.432, 7.373, 12.08], [2.803, 2.385, 9.227], [9.453, 3.037, 5.4], [3.985, 9.291, 7.79], [4.941, 5.082, 6.42], [10.109, 10.41, 9.566], [10.035, 4.465, 7.649], [1.264, 8.725, 8.378], [8.048, 9.364, 7.913], [1.68, 3.224, 8.446], [7.469, 8.053, 8.713], [3.623, 9.747, 12.719], [3.575, 7.299, 9.626], [2.044, 9.917, 12.344], [6.226, 5.941, 5.903], [8.746, 0.332, 5.783], [5.274, 4.353, 9.328], [3.943, 6.368, 10.918], [8.416, 2.32, 7.557], [9.157, 0.771, 10.573], [4.178, 3.18, 9.457], [5.539, 1.998, 6.333], [4.389, 0.881, 6.062], [0.374, 6.172, 12.471], [0.086, 7.992, 10.609], [7.853, 1.405, 9.876], [3.386, 0.126, 7.104], [2.237, 2.041, 10.682], [0.504, 4.905, 10.112], [2.026, 5.938, 6.267], [8.586, 10.297, 11.722], [4.833, 8.943, 11.958], [6.764, 3.716, 9.241], [6.88, 1.986, 5.41], [7.811, 8.13, 5.645], [4.512, 8.522, 9.091], [0.859, 4.606, 8.563], [10.096, 1.9, 11.241], [1.098, 2.117, 11.811], [1.22, 8.806, 6.757], [1.152, 5.049, 11.602], [5.161, 5.351, 10.588], [9.922, 4.499, 6.02], [8.8, 5.603, 5.624], [1.813, 5.718, 7.868], [5.887, 7.891, 8.572], [10.481, 7.719, 12.213], [1.107, 3.631, 12.405], [6.396, 9.032, 12.427], [4.932, 5.23, 8.023], [3.539, 5.602, 5.801], [1.917, 9.799, 10.721], [1.491, 0.888, 12.822], [0.9, 5.006, 5.503], [4.814, 9.445, 10.398], [0.715, 9.238, 9.785], [7.791, 8.184, 10.286], [8.92, 7.936, 12.646], [4.967, 3.49, 6.109], [1.839, 7.519, 6.014], [1.045, 8.748, 12.935], [8.409, 1.913, 5.986], [7.998, 6.759, 7.861], [3.024, 1.074, 8.347], [6.447, 5.042, 25.121], [7.558, 3.292, 24.831], [4.911, 10.158, 22.51], [10.28, -0.211, 24.633], [5.693, 0.934, 14.22], [7.889, 1.543, 26.645], [1.13, 3.164, 21.165], [5.08, 1.539, 26.597], [10.279, 3.285, 24.629], [3.782, -0.211, 26.22], [5.939, 6.368, 20.898], [2.31, -0.212, 24.828], [7.56, -0.206, 24.832], [2.23, 8.548, 21.204], [1.195, 1.539, 25.11], [6.237, 5.049, 22.999], [1.197, 8.539, 25.113], [2.638, 8.54, 26.643], [2.637, 1.542, 26.636], [9.034, 3.289, 26.218], [1.196, 5.038, 25.111], [10.121, 3.197, 22.476], [1.056, 6.784, 21.091], [6.224, 1.622, 22.931], [6.447, 8.543, 25.119], [5.054, 3.501, 15.098], [10.114, 6.776, 22.489], [8.971, 5.044, 22.789], [5.031, -0.208, 24.637], [4.825, 6.839, 22.584], [2.184, 4.971, 21.288], [9.034, -0.209, 26.22], [7.891, 5.04, 26.647], [2.633, 1.586, 20.689], [10.332, 1.54, 26.59], [5.081, 5.04, 26.596], [2.309, 6.789, 24.829], [6.444, 1.542, 25.12], [8.71, 3.375, 20.883], [0.942, 5.026, 22.932], [3.783, 6.788, 26.221], [3.78, 3.289, 26.22], [10.35, -0.088, 22.523], [10.277, 6.788, 24.629], [5.08, 8.539, 26.593], [4.056, 1.515, 19.218], [2.638, 5.039, 26.642], [0.902, 1.559, 23.075], [2.547, 3.488, 16.938], [9.036, 6.789, 26.221], [7.89, 8.545, 26.647], [0.782, 10.052, 17.007], [4.798, 3.308, 22.473], [3.561, 10.113, 17.477], [5.029, 6.79, 24.636], [10.332, 5.037, 26.586], [5.029, 3.289, 24.638], [2.31, 3.291, 24.825], [10.332, 8.534, 26.589], [8.968, 1.384, 22.389], [0.948, 8.554, 22.964], [6.104, 8.482, 22.99], [6.196, 3.396, 20.988], [5.266, -0.035, 19.173], [3.543, 3.501, 20.8], [7.559, 6.793, 24.836], [7.364, 1.675, 21.106], [7.545, 4.998, 21.394], [3.735, 1.468, 22.377], [9.18, 8.677, 22.018], [6.293, 10.0, 17.359], [7.127, 7.387, 16.59], [9.656, 8.191, 18.868], [6.83, 1.398, 19.093], [7.331, 2.332, 16.042], [2.348, 7.87, 16.348], [8.633, 8.55, 20.149], [8.874, 0.801, 17.412], [2.153, 9.12, 17.446], [7.966, 9.633, 15.228], [10.233, 3.409, 17.127], [6.194, -0.046, 21.007], [7.172, 3.073, 13.253], [6.628, 8.883, 15.993], [3.582, 8.495, 22.719], [3.591, 6.804, 20.732], [4.78, 8.06, 18.564], [1.328, 4.737, 19.101], [7.046, 8.467, 19.576], [1.259, -0.105, 21.048], [5.341, 3.326, 17.839], [1.212, 3.428, 17.976], [3.78, 9.902, 20.63], [4.942, 6.505, 19.256], [6.327, 2.463, 14.583], [8.846, -0.176, 20.222], [1.938, 8.464, 19.043], [1.307, 1.934, 18.861], [5.296, 8.648, 14.997], [3.793, 5.475, 18.55], [6.354, 5.724, 18.63], [8.671, 6.69, 20.859], [3.651, 5.097, 22.73]]}, "run_times": ["melt and quench of 2 cells with the learned potential PET-MAD, 64 runs (175 atoms): 2,248 to 10,662 s each on 4 vCPUs (AMD EPYC, Intel Xeon).", "r²SCAN relaxation, 127 runs (175 atoms): 218 to 2,602 s each on 16 vCPUs (AMD EPYC, Intel Xeon).", "HSE06 single point, 2 runs (175 atoms): 895 to 1,028 s each on 16 vCPUs (AMD EPYC)."]}